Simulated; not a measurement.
{"formula": "LaCuO3", "space_group": "Pm-3m", "property": "electric field gradients and quadrupole couplings", "method": {"name": "r²SCAN", "program": "dft", "known_error": "These runs use the DFT code's usual PAW data, as the ground state did."}, "notes": ["The gradients are for atoms at rest. Vzz is the tensor's principal value of largest size. A coupling is the size of eQVzz/h, for the isotope's tabulated quadrupole moment Q (Stone, IAEA, INDC(NDS)-0833, 2021).", "The gradients are those of the magnetic state, whose order, uneven filling of the orbitals or slight distortion can give a site a gradient or an asymmetry that the structure's symmetry forbids. Where it makes a site's atoms differ, the largest is given. An NQR line leaves out the hyperfine field of that order, which would split it.", "The remaining notes are on the crystal's structure and ground state.", "A real form can lie above another if it is made at high pressure or temperature. DFT can also misrank two forms, as r²SCAN puts rutile above anatase, and hcp Co above bcc.", "r²SCAN can choose the wrong magnetic order, or give one to a crystal that really has none."], "caution": "The crystal's structure or ground state is in some doubt; see the notes after the results.", "values": {"sites": {"La": {"Vzz_1e21_V_per_m2": 0.0}, "Cu": {"Vzz_1e21_V_per_m2": 0.0}, "O": {"Vzz_1e21_V_per_m2": 11.8, "asymmetry": 0.0, "Vzz_axis": "along ⟨100⟩ (towards a neighbouring Cu)", "isotope": "17O", "quadrupole_coupling_size_MHz": 7.27, "highest_NQR_line_MHz": 2.18}}}, "structure": {"cell": {"a": 3.841}, "sites": [["La", "1a", 0, 0, 0], ["Cu", "1b", 0.5, 0.5, 0.5], ["O", "3c", 0, 0.5, 0.5]], "relaxed_in": "r²SCAN", "starting_structure": "a measured one from the Crystallography Open Database"}, "ground_state": {"method": "r²SCAN", "program": "dft", "energy_above_hull_meV_per_atom": 18, "magnetic_order": "antiferromagnetic"}, "notes_on_the_results": {"notes": ["Among the atoms of O, Vzz lies along 3 different directions.", "By Löwdin's projections in the DFT code, O's p orbital along the axis of Vzz holds 1.51 electrons, and the two across it 1.75 each on average. These counts move charge from anions to cations, so they compare only between sites with like neighbours, and to about 0.03 electron. In our tests such counts followed large changes of a gradient, but not always those of about 10%.", "The remaining notes are on the crystal's structure and ground state.", "The crystal's relaxation began in space group P4/mmm with 5 atoms in the primitive cell, and ended within 0.03 Å of the higher symmetry of space group Pm-3m.", "The crystal lies 18 meV per atom above another structure of this formula, a measured one (COD 1551940) in space group R-3c.", "Without a U, the gap in r²SCAN of a compound with moments on an open d shell can be several times too narrow."]}, "run_times": {"this_property": ["r²SCAN single point with electric field gradients (10 atoms, 7×7×7 k-mesh, spin-polarised): 27 s on 4 vCPUs (Intel Xeon).", "r²SCAN single point (10 atoms, 7×7×7 k-mesh, spin-polarised): 14 s on 4 vCPUs (AMD EPYC).", "Together these used 2.7 vCPU-minutes."]}}